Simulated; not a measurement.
{"formula": "Pd3P2Se6S2", "space_group": "P-3m1", "property": "dielectric response", "method": {"name": "r²SCAN perturbation theory for the field, and r²SCAN+rVV10 finite displacements for the vibrations, at 0 K", "program": "dft", "known_error": "In our tests against measurements, in r²SCAN, electronic permittivities over 5, in transition metals' compounds, were typically 16% too high (12 crystals), and static ones under 20 in those compounds were 13% off (10, mostly measured at room temperature)."}, "notes": ["In our tests on crystals that have gaps under 1.5 eV and no Pb or Bi, the electronic permittivity was up to 40% off.", "The indices and the reflectance, at normal incidence, hold well below the gap and above the vibrations, and the polarisability is by Clausius and Mossotti's relation. A single permittivity is a mean over directions, and the single index and the reflectance follow from the mean electronic permittivity. The principal indices are listed lowest first, and the birefringence is their spread.", "Tensors have x along a and y in the plane of a and b, and a Born tensor is that of the atom at its site's listed position, with a row for each direction of the field.", "The listed frequencies are harmonic, at Γ and transverse, with each degenerate set given once. Stability away from Γ wasn't calculated.", "The remaining notes are on the crystal's structure and ground state.", "The gap in r²SCAN+rVV10 is typically 20 to 30% too narrow, by our tests."], "caution": "Some of these results are doubtful; see the notes after them.", "values": {"static_permittivity": 8.03, "electronic_permittivity": 7.32, "ionic_permittivity": 0.71, "refractive_index": 2.7, "principal_refractive_indices": [2.697, 2.709, 2.709], "birefringence": 0.012, "reflectance_below_the_gap": 0.212, "electronic_polarisability_Å3_per_formula_unit": 52.7, "static_permittivity_tensor": [[7.74, 0, 0], [0, 7.74, 0], [0, 0, 8.6]], "electronic_permittivity_tensor": [[7.34, 0, 0], [0, 7.34, 0], [0, 0, 7.27]], "born_charges_e": [{"site": "Pd", "mean": 0.03, "tensor": [[-0.1, 0, 0], [0, 0.09, -0.25], [0, -0.07, 0.09]]}, {"site": "P", "mean": 2.6, "tensor": [[1.3, 0, 0], [0, 1.3, 0], [0, 0, 5.2]]}, {"site": "Se", "mean": -0.43, "tensor": [[-0.11, -0.29, -0.25], [-0.29, -0.45, 0.14], [0.26, -0.15, -0.74]]}, {"site": "S", "mean": -1.34, "tensor": [[-0.45, 0, 0], [0, -0.45, 0], [0, 0, -3.13]]}], "infrared_active_frequencies_cm-1": [66, 96, 109, 116, 160, 183, 226, 236, 240, 267, 392, 696], "permittivity_that_each_adds": [0.03, 0.02, 0.02, 0.0, 0.12, 0.18, 0.02, 0.01, 0.0, 0.0, 0.06, 0.24], "other_optical_frequencies_cm-1": [61, 78, 134, 147, 161, 163, 189, 202, 237, 264, 390, 699], "highest_polar_longitudinal_frequency_cm-1": 729}, "structure": {"cell": {"a": 7.149, "c": 7.353}, "sites": [["Pd", "3e", 0.5, 0, 0], ["P", "2d", "1/3", "2/3", 0.35], ["Se", "6i", 0.175, 0.825, 0.1923], ["S", "2d", "1/3", "2/3", 0.6109]], "relaxed_in": "r²SCAN+rVV10", "starting_structure": "a calculated one, made by putting other elements into a structure from the Materials Project or the Crystallography Open Database and relaxing it with the learned potential PET-OMat"}, "ground_state": {"method": "r²SCAN+rVV10", "program": "dft", "energy_above_hull_meV_per_atom": 13, "magnetic_order": "none"}, "notes_on_the_results": {"notes": ["The least direct gap is only 1.46 eV in r²SCAN+rVV10, whose gaps are usually too narrow, so the electronic permittivity and the figures that grow with it may be too large. In our tests r²SCAN's ε∞ was 7% above measurement in GaAs, but 29% in Cu₂O, whose band edge has d states.", "Of the 0.71 that the ions add to the mean permittivity, 0.24 comes from the vibration at 696 cm⁻¹ (kinetic energy 58% P and 42% S), 0.18 from that at 183 cm⁻¹ (64% Se, 17% S and 16% P) and 0.12 from that at 160 cm⁻¹ (78% Se and 10% S). The polar vibrations' mean frequency, weighted by what each adds and taken over inverse squares, is 207 cm⁻¹. That leaves out those under 96 cm⁻¹, which together add only 0.03.", "The lowest optical vibration's kinetic energy is 61% Se and 39% Pd, and the highest one's 58% P and 42% S.", "The structure's symmetry forbids piezoelectricity."]}, "run_times": {"this_property": ["r²SCAN+rVV10 finite-difference Γ-point phonons with their ground state (13 atoms, 5×5×5 k-mesh): 2.1 min on 16 vCPUs (Intel Xeon).", "r²SCAN DFPT permittivity and Born charges with their ground state (13 atoms, 5×5×5 k-mesh, further k-points of its own for the field's response): 43 s on 16 vCPUs (AMD EPYC).", "Together these used 45 vCPU-minutes."]}}